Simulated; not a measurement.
{"formula": "La2Pt2O7", "space_group": "Fd-3m", "property": "large polarons", "method": {"name": "r²SCAN, by Fröhlich's model and Feynman's solution of it, from the band masses, the Born charges and the vibrations at Γ", "program": "dft", "known_error": "In our tests on six simple semiconductors and halides, the electrons' coupling lay within 20% of the value that follows from measurements in five (listed by Devreese, arXiv:cond-mat/0004497) and was half of it in CuCl (whose measured phonon we took from memory), and holes, edges of d or f bands and compounds of Pb, Bi or Po weren't tested."}, "notes": ["Spin–orbit coupling is left out. Where an edge is made of the levels of Pt, other than s levels, it can change that carrier's mass severalfold, and the other values change with the mass.", "Masses are in electron masses, at the polar phonons' energy from each band edge, and α is the Fröhlich coupling. The model leaves out short-range forces, which can trap a carrier whatever its α.", "The remaining notes are on the crystal's structure and ground state.", "In our tests on compounds of Rh, Ir, Pd, Pt or Au with oxygen or a halogen, the gap in r²SCAN was typically 30 to 50% narrower than HSE06's, which may itself be too wide."], "caution": "Some of these results are doubtful; see the notes after them.", "structure": {"origin_choice": 2, "cell": {"a": 10.541}, "sites": [["La", "16c", 0, 0, 0], ["Pt", "16d", 0.5, 0.5, 0.5], ["O", "8a", 0.125, 0.125, 0.125], ["O", "48f", 0.4188, 0.125, 0.125]], "relaxed_in": "r²SCAN", "starting_structure": "a calculated one from the Materials Project"}, "values": {"electron_frohlich_coupling": 1.75, "electron_polaron_binding_meV": 71, "electron_polaron_mass_m_e": 1.6, "hole_frohlich_coupling": 2.18, "hole_polaron_binding_meV": 89, "hole_polaron_mass_m_e": 2.7, "mean_longitudinal_polar_phonon_meV": 40}, "ground_state": {"method": "r²SCAN", "program": "dft", "energy_above_hull_meV_per_atom": 1, "magnetic_order": "none"}, "notes_on_the_results": {"notes": ["ε∞ is 6.94 and ε₀ is 16.2, and 1/ε∞ − 1/ε₀, as a mean over directions, is 0.0824. The longitudinal polar modes that screen most lie between 14 and 76 meV. One mean stands for them only roughly.", "Electrons, at Γ: the conductivity mass is 1.2, and α uses ⟨√m⟩² = 1.2, over 2 bands. Summed over the polar modes, α is 1.75, and with a mean phonon of 40 meV the length √(ħ/2mω) is 9.1 Å. The polaron is bound by 70.8 meV, and its mass is 1.6. The bands' mixing, which is left out, would make the polaron heavier.", "Holes, at X: the conductivity mass is 1.7, and α uses ⟨√m⟩² = 1.8, over 2 bands. Summed over the polar modes, α is 2.18, and with a mean phonon of 40 meV the length √(ħ/2mω) is 7.3 Å. The polaron is bound by 88.9 meV, and its mass is 2.7. The bands' mixing, which is left out, would make the polaron heavier. By direction and band, the masses run from about 1.1 to 3.6 or more, so one mass stands for them only roughly.", "With so narrow a calculated gap, ε∞ and a light band's mass can be far off, and the polarons' values with them."]}, "run_times": {"this_property": ["r²SCAN DFPT Γ-point phonons, permittivity and Born charges with their ground state (22 atoms, 4×4×4 k-mesh, further k-points of its own for the field's response): 51 s on 16 vCPUs (AMD EPYC).", "r²SCAN single point with band energies, 2 runs (22 atoms, 3×3×3 k-mesh): 7 s (bands at 49 k-points) and 8 s (bands at 56 k-points) on 16 vCPUs (AMD EPYC).", "Together these used 18 vCPU-minutes."]}}